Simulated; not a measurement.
{"formula": "Ti3Pd5", "space_group": "P4/mmm", "property": "phonon-limited electrical resistivity", "method": {"name": "An attempt at harmonic phonons and their coupling to the electrons by linear response in r²SCAN, without spin–orbit coupling", "program": "dft", "known_error": "In our tests, several metals that have been made had an imaginary phonon in PBEsol, and of the 48 that didn't, three had one in r²SCAN."}, "values": {"resistivity_300K_microohm_cm": null}, "structure": {"cell": {"a": 3.275, "c": 11.453}, "sites": [["Ti", "1a", 0, 0, 0], ["Ti", "2h", 0.5, 0.5, 0.3629], ["Pd", "1b", 0, 0, 0.5], ["Pd", "2g", 0, 0, 0.2579], ["Pd", "2h", 0.5, 0.5, 0.1195]], "relaxed_in": "r²SCAN", "starting_structure": "a calculated one from the Materials Project"}, "ground_state": {"method": "r²SCAN", "program": "dft", "energy_above_hull_meV_per_atom": 0, "magnetic_order": "none"}, "notes_on_the_results": {"notes": ["No value is given. In r²SCAN it has an imaginary harmonic phonon, of 6.5i meV at q = (0.5, 0.5, 0) in the reciprocal axes of the cell that is given. The crystal may distort, or be held by its atoms' own motion, or the functional may be wrong. Over the two modes of that frequency, Pd has 89% of the atoms' mean square displacement and Ti 11%. That displacement is 100% in the plane of a and b. Of the mean square motion between Pd and its nearest neighbours (Ti and Pd), 10% is along the bonds and the rest across them."]}, "run_times": {"this_property": ["r²SCAN single point, 2 runs (8 atoms): 5 s (72 k-points) and 13 s (726 k-points) on 4 vCPUs (Intel Xeon).", "r²SCAN relaxation (8 atoms, 288 k-points, 4 steps): 15 s on 4 vCPUs (Intel Xeon).", "r²SCAN DFPT electron–phonon coupling with its ground state, Boltzmann resistivity and Eliashberg equations, stopped early after an imaginary phonon (8 atoms, 432 k-points, 16-point q-mesh): 3.3 min on 60 vCPUs (Intel Xeon).", "Together these used 3.4 vCPU-hours."]}}